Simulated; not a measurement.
{"formula": "NaNdTiO4", "space_group": "P4/nmm", "property": "relaxed structure and formation energy", "method": {"name": "r²SCAN", "program": "our DFT code", "known_error": "On compounds of trivalent lanthanides with 4f in the core in our tests, it missed measured volumes by 1.5% and five formation enthalpies by 0.1 eV per atom on average. Its competing phases and elements may have used any of our builds. Put on one zero, their energies agreed within 0.13 meV per atom in nine of ten, but about one magnetic run in fifty ended in another state."}, "notes": ["The hull is built from a list of measured and predicted phases of these elements, in the same method. Most of those were relaxed by a learned potential and then loosely by DFT, which in a few left the potential's cell as it was.", "A label such as O1 counts that element's sites, in the structure's order.", "The formation energy is relative to bcc Na, double hcp Nd, ω-Ti (lower in r²SCAN than its usual form) and O₂ molecules.", "Our list of phases has no other structure of this formula, so none was compared.", "Nd is calculated as trivalent, with its 4f electrons held in the core, so their moment and levels are left out. Its PAW file is pslibrary's, regenerated with an added f projector that was set by agreement with VASP.", "Holding 4f in the core leaves false steps in formation energy from one lanthanide to the next. In our tests against measurement, and relative to La₂O₃, the sesquioxides in plain r²SCAN are bound too weakly by 0.4 eV for each Pr, 0.25 for Nd and 0.1 for Sm, and too strongly by up to 0.1 for Tb to Er and 0.2 for Tm. Gd's and Lu's, with 4f in the valence, are 0.15 and 0.2 too weak on that scale. The steps are smaller in alloys. The energy above the hull mostly cancels these steps. A frozen 4f shell overstates the lanthanides' contraction. In our r²SCAN tests against measured cells, insulators' volumes were typically 2% too large with Pr or Nd and 1 to 2% too small with Dy to Tm, against 0.5% too large with Y, La or Lu.", "The gap in r²SCAN is usually too narrow, but the 4f levels that are left out, above all Pr's and Tb's, can really lie inside a wide gap, and make the real one narrower still."], "caution": "Some of these results are doubtful; see the notes after them.", "values": {"formation_energy_eV_per_atom": -3.216, "energy_above_hull_meV_per_atom": 0, "band_gap_eV": 3.04, "gap_is_direct": false, "least_direct_gap_eV": 3.13, "density_g_per_cm3": 5.14, "volume_Å3_per_atom": 12.89, "magnetic_order_without_4f_moments": "none", "dimensions_of_bonding": 3, "is_polar": false, "nearest_neighbours_Å": {"Ti–O": 1.75, "Na–O": 2.28, "Nd–O": 2.33}, "neighbours": {"Na": "9 O (1 at 2.28, 4 at 2.64 and 4 at 3.01 Å)", "Nd": "9 O (1 at 2.33, 4 at 2.49 and 4 at 2.68 Å)", "Ti": "6 O (1 at 1.75, 4 at 1.92 and 1 at 2.64 Å) [TiO₅ square pyramid]", "O1": "5 Nd (1 at 2.33 and 4 at 2.68 Å) and 1 Ti at 2.64 Å", "O2": "1 Ti at 1.75 Å and 5 Na (1 at 2.28 and 4 at 2.64 Å)", "O3": "2 Ti at 1.92 Å (151° apart), 2 Nd at 2.49 Å and 2 Na at 3.01 Å"}, "shortest_distances_of_other_pairs_Å": {"Na–Ti": 3.24, "Nd–Ti": 3.39, "Na–Na": 3.4, "Nd–Nd": 3.72, "Ti–Ti": 3.72}, "lowest_mixture_of_other_formulas": [{"formula": "Nd2TiO5", "space_group": "Pnma", "share_of_atoms": 0.571, "formation_energy_eV_per_atom": -3.627, "structure_is_from": "the Materials Project"}, {"formula": "Na2TiO3", "space_group": "C2/c", "share_of_atoms": 0.429, "formation_energy_eV_per_atom": -2.663, "structure_is_from": "Alexandria"}], "energy_above_that_mixture_meV_per_atom": -2}, "structure": {"origin_choice": 2, "cell": {"a": 3.722, "c": 13.024}, "sites": [["Na", "2c", 0.25, 0.25, 0.0825], ["Nd", "2c", 0.25, 0.25, 0.3912], ["Ti", "2c", 0.25, 0.25, 0.773], ["O", "2c", 0.25, 0.25, 0.5704], ["O", "2c", 0.25, 0.25, 0.9071], ["O", "4f", 0.75, 0.25, 0.2645]], "relaxed_in": "r²SCAN", "before_relaxation": {"source": "a calculated one from the Materials Project", "space_group": "P4/nmm", "origin_choice": 2, "cell": {"a": 3.759, "c": 13.099}, "sites": [["Na", "2c", 0.25, 0.25, 0.0835], ["Nd", "2c", 0.25, 0.25, 0.3919], ["Ti", "2c", 0.25, 0.25, 0.7711], ["O", "2c", 0.25, 0.25, 0.5695], ["O", "2c", 0.25, 0.25, 0.9059], ["O", "4f", 0.75, 0.25, 0.2661]]}}, "notes_on_the_results": {"notes": ["A learned potential took the relaxation's first steps, and DFT finished it. Its relaxation looked for no distortion of lower symmetry, except any that an order of spins or orbitals brings. A separate calculation of its harmonic phonons, in the same method, gave an imaginary mode. That may mean that the crystal would distort at 0 K. These values are for the structure as given.", "Through its 9 O, Na shares faces with 4 Na, 1 Nd and 4 Ti, edges with 4 Na, and corners with 4 Na, 4 Nd and 1 Ti. Through its 9 O, Nd shares faces with 1 Na, 4 Nd and 4 Ti, edges with 4 Nd, and corners with 4 Na, 4 Nd and 1 Ti. Through its 6 O, Ti shares faces with 4 Na and 4 Nd, and corners with 1 Na, 1 Nd and 4 Ti (Ti–O–Ti 151°).", "The relaxed crystal is itself among the listed phases, one from the Materials Project, and the Materials Project or the COD lists a sample in its space group.", "No moments survive from a start with parallel spins.", "The band gap is indirect, from a point near k = (0.15, 0, 0) to Γ. At their nearest, the two edges' k-points lie 0.25 Å⁻¹ apart. The least direct gap lies at Γ. Here k is in the reciprocal axes of the conventional cell."]}, "run_times": {"relaxation_and_ground_state": ["Our DFT code, r²SCAN single point, 2 runs (14 atoms): 13 s (50 k-points, spin-polarised) and 14 s (196 k-points) on 4 vCPUs (AMD EPYC).", "Our DFT code, r²SCAN relaxation (14 atoms, 50 k-points, 7 steps): 16 s on 4 vCPUs (AMD EPYC).", "Our DFT code, r²SCAN single point with band energies, 2 runs (14 atoms, 50 k-points): 10 s (bands at 13 k-points) and 11 s (bands at 45 k-points) on 4 vCPUs (AMD EPYC).", "Together these used 4.3 vCPU-minutes."]}}